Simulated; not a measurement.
{"property": "binding of a point defect to a dislocation", "host": "SiC", "host_structure": "4H", "dislocation": "basal 90° Shockley partial", "burgers_vector": "1/3⟨1-100⟩, 1.78 Å long", "line": "⟨11-20⟩", "glide_plane": "(0001)", "core": "Si core", "form": "glide set, with the single-period reconstruction, which in r²SCAN lies 0.08 eV/Å above the lowest form found", "defect": "Cu in place of Si", "series": ["Substitutes for Si, and its vacancy, at the basal 90° Shockley partial (Si core; single period) in 4H-SiC, by defect", "Cu in place of Si at the dislocations of 4H-SiC, by dislocation"], "definition": "The defect's energy in the perfect crystal less that at its best place found at the core, each over the same cell without it, so that a positive value means attraction. The defect is defined by the atoms added and removed, and may take any shape. The main value has the Fermi level at the middle of each method's own gap, and on each side the charge that HSE06 makes stable there, among those found. The cores' own bands keep their filling.", "cell": "A periodic cell of 896 atoms, 12.3 Å long along the line, has two straight dislocations of opposite sign, joined by a ribbon of single Shockley stacking fault. Each lies 19 Å from the nearest other, and the cell was strained to cancel its mean stress, except along the line. The two cores are chemically unlike. One dislocation takes the defect.", "method": "Plane-wave PAW DFT in our DFT code, at 0 K, with no vibrations or spin–orbit coupling. Every run has a cutoff of 330 eV (the middle of its fade, and below the program's default for many elements) and Gaussian smearing of 0.01 eV. r²SCAN relaxed the structures, at its own lattice. The values in HSE06 and a dielectric-dependent r²SCAN hybrid (15.1% exact exchange, which is 1/ε∞ in r²SCAN) are single points on those. Each supercell's energy follows our DFT code's search for lower electronic states, magnetic ones included. The reference is a perfect supercell of 896 atoms with the same length along the line. Forces are under 0.02 eV/Å, at the k-point (¼, ¼, ¼). Charged cells have Kumagai and Oba's correction, with r²SCAN's static permittivity (a mean of 10.0), and the two cells are aligned by the potential at the atoms farthest from the cores. A charge counts only where our own test finds its carriers bound to the defect, and not spread through the cell or along a core. A carrier that only a hybrid's own relaxation would trap is missed.", "search": "At the core the learned potential PET-MAD made 57 relaxations, from unlike sites and from random leaps. At each charge of the main search another learned potential relaxed 36 starts. DFT relaxed 26 structures: the lowest of those and some sites picked for their strain or bonding, and at other charges its own lowest and some with a bond opened. The perfect crystal was searched likewise, with 15 in DFT.", "known_errors": "This kind of calculation missed its small check against measurements. In Si, r²SCAN binds neutral O 44% and neutral B 90% more strongly than measured, and neutral Au 53% more weakly, though measurements average over sites. A weaker check of sites, mostly against images of nitride alloys, passed with 9 of 10: in eight cases in GaN, AlN and diamond (four from one experiment) r²SCAN puts the solute on the observed side of the core, as its size alone would, and in GaN it picks the dislocation that gathers more Al, but not the one that gathers more Mg. Binding energies in other hosts, and the charge levels, are unchecked. In 15 repeats, a cell with 1.8 times the atoms changed r²SCAN's binding by 0.025 eV (3%) on average, and by up to 0.08 eV (20%) for a charged dopant in GaAs. In 5, a longer line changed it by 0.016 eV (1%) on average. In 29 random cases, two searches from different seeds, one twice as wide and neither with exchanges of atoms, gave main values within 0.05 eV in 25. For a vacancy and an interstitial in SiC they differed by 0.6 and 0.7 eV (19 and 66%). In 6 cases the energy at some charge differed by over 0.1 eV, so the other charges and the levels are less sure. On 67 bindings in 14 semiconductors, r²SCAN in VASP differed by 0.024 eV (2%) on average, and at most by 0.18 eV (43%), for Cu in InP. That leaves out five in which VASP ended in another spin state, and those in which it gave no value. In 58 tests of r²SCAN, PBEsol and RPBE on small cells, these settings gave forces within 0.5% of those at 600 eV with the default cores.", "charge": {"at_the_core": -1, "in_the_perfect_crystal": -1}, "binding_energy_eV": {"r²SCAN": 2.79, "HSE06": 2.93, "dielectric-dependent r²SCAN hybrid": 2.86}, "agreement": "All find attraction. They span 0.14 eV, or 5% of their mean size.", "by_charge": {"+3": {"r²SCAN at the core": "3 C + 1 Si at 1.98–2.41 Å, 0.0 μB, but not stable while the clean core is neutral, so the core itself may hold these carriers", "r²SCAN in the perfect crystal": "leaves holes in a band"}, "+2": {"r²SCAN at the core": "3 C at 1.94–2.02 Å, 1.0 μB, but not stable while the clean core is neutral, so the core itself may hold these carriers", "r²SCAN in the perfect crystal": "not calculated"}, "+1": {"r²SCAN at the core": "3 C + 1 Si at 1.99–2.40 Å, 0.0 μB", "r²SCAN in the perfect crystal": "4 C at 1.99–2.00 Å, 2.0 μB", "binding_eV": {"r²SCAN": 3.77, "HSE06": 4.31}}, "0": {"r²SCAN at the core": "3 C at 1.91–2.00 Å, 1.0 μB", "r²SCAN in the perfect crystal": "4 C at 2.00–2.01 Å, 3.0 μB", "binding_eV": {"r²SCAN": 2.92, "HSE06": 3.1}}, "−1": {"r²SCAN at the core": "3 C + 1 Si at 1.95–2.35 Å, 0.0 μB", "r²SCAN in the perfect crystal": "4 C at 1.99–2.02 Å, 2.0 μB", "binding_eV": {"r²SCAN": 2.79, "HSE06": 2.93}}, "−2": {"r²SCAN at the core": "3 C + 1 Si at 1.97–2.42 Å, 1.0 μB, but not stable while the clean core is neutral, so the core itself may hold these carriers", "r²SCAN in the perfect crystal": "4 C at 2.01–2.03 Å, 1.0 μB"}, "−3": {"r²SCAN at the core": "not calculated", "r²SCAN in the perfect crystal": "4 C at 2.03–2.05 Å, 0.0 μB"}}, "charge_levels": {"about": "Transitions between the charges that count, in eV above the perfect crystal's valence edge, so with no shallow, hydrogen-like ones. HSE06 has only the charges that r²SCAN makes stable in or near its gap, at the core or in the crystal. The core's are given only within the window in which the clean core stays neutral, as judged by the clean array's bands and by opening a bond to trap two carriers.", "r²SCAN": {"crystal's_gap": 2.61, "in_the_perfect_crystal": {"+1/0": 0.02, "0/−1": 0.97, "−1/−2": 1.63, "−2/−3": 2.35}, "window": [0.51, 2.07], "at_the_core": {"+1/0": 0.86, "0/−1": 1.1}, "binding_eV_with_the_Fermi_level_at_the_window's_ends": [3.27, 2.35]}, "HSE06": {"crystal's_gap": 3.14, "in_the_perfect_crystal": {"+1/0": 0.05, "0/−1": 1.23, "−1/−2": 1.87, "−2/−3": 2.77}, "window": [0.76, 2.61], "at_the_core": {"+1/0": 1.25, "0/−1": 1.41}, "binding_eV_with_the_Fermi_level_at_the_window's_ends": [3.6, 2.19]}}, "by_place": {"about": "r²SCAN's binding at each unlike place that it relaxed, with the charge −1 there and in the perfect crystal. The crystal has hexagonal and cubic sites, and the reference is the lower, so a place of the other sort includes their difference.", "columns": ["x from the core's middle (Å)", "y", "the clean site's volume (% over the crystal's)", "nearest atoms", "binding (eV)"], "rows": [[-1.1, 0.7, 13.2, "3 C + 1 Si at 1.95–2.35 Å, with 0 μB, for 2 in the crystal", 2.79], [1.0, 0.7, 10.5, "3 C + 1 Si at 1.96–2.36 Å, with 0 μB, for 2 in the crystal", 2.61], [-2.2, 3.2, -5.6, "4 C at 1.96–1.99 Å, with 0 μB, for 2 in the crystal", 0.0], [-6.7, 10.6, 0.3, "4 C at 1.98–2.02 Å", -0.04, "between the dislocations"]]}, "structures_in_r²SCAN": {"about": "Of the main states. Atoms are given in Å from the guest, with z along the line, and at the core y normal to (0001). The crystal's nearest neighbours are 1.89 Å apart. A Löwdin charge depends on its basis, and suits only a comparison of the two places.", "clean_core": {"period_ang": 3.08, "in_6.16_ang_of_line": {"rings_of_3_4_5_or_7_atoms": {"5": 2, "7": 6}, "atoms_without_their_four_usual_neighbours": {"Si bonded to 3 C and 1 Si": 4}}, "shortest_and_longest_bonds_ang": {"Si–C": [1.84, 2.02], "Si–Si": [2.39, 2.39]}, "least_and_greatest_bond_angle_deg": [95, 134]}, "at_the_core": {"ang_from_the_core's_middle": 1.3, "side": "the extra half-plane's (compressed)", "clean_site's_Voronoi_volume_percent_over_the_crystal's": 13.2, "clean_site's_neighbours": {"C": 3, "Si": 1}, "electron's_potential_energy_at_the_clean_site_over_the_far_atoms'_eV": 0.25, "nearest_atoms": "3 C + 1 Si at 1.95–2.35 Å", "ang_off_its_site": 0.14, "host_atoms_that_moved_over_0.3_bonds": 0, "Lowdin_charge_e": 0.97, "moment_added_to_the_cell_muB": 0.0, "charge_correction_eV": 0.07, "atoms": ["Cu 0.00 0.00 0.00", "C -0.69 -0.77 1.65", "C -0.24 1.97 -0.21", "C -0.95 -0.76 -1.61", "Si 2.05 0.12 1.14", "C 2.72 -0.66 -0.42", "Si 2.03 0.08 -2.05", "Si -2.53 -0.11 1.43", "Si 1.45 2.55 -0.27", "Si -0.45 -2.58 1.41", "Si -1.09 2.46 1.33", "Si -0.14 0.06 -3.01", "Si -0.52 -2.54 -1.67", "Si -2.65 -0.13 -1.64", "Si -0.06 0.05 3.20", "Si -1.12 2.49 -1.70", "C 2.29 1.94 1.27"]}, "in_the_perfect_crystal": {"nearest_atoms": "4 C at 1.99–2.02 Å", "ang_off_its_site": 0.05, "host_atoms_that_moved_over_0.3_bonds": 0, "Lowdin_charge_e": 1.12, "moment_added_to_the_cell_muB": 2.0, "guest's_Hirshfeld_moment_muB": 0.62, "charge_correction_eV": 0.07, "atoms": ["Cu 0.00 0.00 0.00", "C 0.01 1.99 0.00", "C -0.93 -0.75 -1.62", "C -0.93 -0.75 1.62", "C 1.88 -0.74 0.00", "Si -0.87 2.48 -1.52", "Si -0.87 2.48 1.52", "Si 1.76 2.49 0.00", "Si -2.65 -0.05 -1.53", "Si -2.65 -0.05 1.54", "Si 0.00 -0.05 -3.06", "Si 0.00 -0.05 3.06", "Si 2.66 -0.05 -1.53", "Si 2.66 -0.05 1.53", "Si -0.88 -2.58 -1.54", "Si 1.78 -2.58 0.00", "Si -0.88 -2.58 1.54"]}}, "run_times": ["r²SCAN relaxation of the host alone in the dipole's cell, with a search for lower electronic states, in our DFT code (896 atoms): 529 s on 32 vCPUs (AMD EPYC).", "a search of a defect's sites and shapes, with the learned potential PET-MAD, 2 runs (896 atoms): 291 to 409 s each on 16 vCPUs (AMD EPYC).", "r²SCAN relaxation of the defect in the dipole's cell, with a search for lower electronic states, in our DFT code, 26 runs (896 atoms): 59 to 344 s each on one H100.", "relaxations with a learned potential, and not DFT, 12 runs (896 atoms): 7 to 17 s each on one shared H100.", "r²SCAN relaxation of the host after the guest has left, in the dipole's cell, with a search for lower electronic states, in our DFT code, 2 runs (896 atoms): 40 to 47 s each on one H100.", "HSE06 single point of the defect in the dipole's cell, with a search for lower electronic states, in our DFT code, 6 runs (896 atoms): 76 to 90 s each on one H100.", "HSE06 single point of the host alone in the dipole's cell, with a search for lower electronic states, in our DFT code (896 atoms): 61 s on one H200.", "r²SCAN relaxation of carriers that the clean core traps, in the dipole's cell, with a search for lower electronic states, in our DFT code, 2 runs (896 atoms): 951 to 1,239 s each on 32 vCPUs (AMD EPYC).", "HSE06 single point of carriers that the clean core traps, in the dipole's cell, with a search for lower electronic states, in our DFT code (896 atoms): 58 s on one H100.", "dielectric-dependent r²SCAN hybrid single point of the defect in the dipole's cell, with a search for lower electronic states, in our DFT code (896 atoms): 101 s on one H100.", "dielectric-dependent r²SCAN hybrid single point of the host alone in the dipole's cell, with a search for lower electronic states, in our DFT code (896 atoms): 83 s on one H100.", "r²SCAN relaxation of the host alone in the perfect supercell, with a search for lower electronic states, in our DFT code (896 atoms): 455 s on 32 vCPUs (AMD EPYC).", "r²SCAN relaxation of the defect in the perfect supercell, with a search for lower electronic states, in our DFT code, 13 runs (896 atoms): 853 to 10,188 s each on 32 vCPUs (AMD EPYC, Intel Xeon).", "r²SCAN relaxation of the defect in the perfect supercell, with a search for lower electronic states, in our DFT code, 2 runs (896 atoms): 256 to 258 s each on one H100.", "HSE06 single point of the defect in the perfect supercell, with a search for lower electronic states, in our DFT code, 5 runs (896 atoms): 80 to 167 s each on one H100.", "HSE06 single point of the host alone in the perfect supercell, with a search for lower electronic states, in our DFT code (896 atoms): 61 s on one H200.", "dielectric-dependent r²SCAN hybrid single point of the defect in the perfect supercell, with a search for lower electronic states, in our DFT code (896 atoms): 147 s on one H100.", "dielectric-dependent r²SCAN hybrid single point of the host alone in the perfect supercell, with a search for lower electronic states, in our DFT code (896 atoms): 88 s on one H100."]}